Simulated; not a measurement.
{"formula": "Pt12In3Ga", "space_group": "P4/mmm", "property": "electric field gradients and quadrupole couplings", "method": {"name": "r²SCAN", "program": "dft", "known_error": "These runs use's own PAW data, which differ from the ground state's."}, "notes": ["The gradients are for atoms at rest. Vzz is the tensor's principal value of largest size. A coupling is the size of eQVzz/h, for the isotope's tabulated quadrupole moment Q (Stone, IAEA, INDC(NDS)-0833, 2021). A site's number counts its element's sites in the structure's order.", "Spin–orbit coupling is left out, which can move the gradients at and beside Pt and In. In our tests it moved some heavy elements' by next to nothing, and Bi's in Bi₂Se₃ by over half."], "caution": "Some of these results are doubtful; see the notes after them.", "values": {"sites": {"Pt1": {"Vzz_1e21_V_per_m2": -10.4, "asymmetry": 0.0, "Vzz_axis": "along c"}, "Pt2": {"Vzz_1e21_V_per_m2": -11.8, "asymmetry": 0.0, "Vzz_axis": "along c"}, "Pt3": {"Vzz_1e21_V_per_m2": -10.7, "asymmetry": 0.0, "Vzz_axis": "along c"}, "Pt4": {"Vzz_1e21_V_per_m2": -9.95, "asymmetry": 0.03, "Vzz_axis": "at right angles to c"}, "Pt5": {"Vzz_1e21_V_per_m2": -11.7, "asymmetry": 0.02, "Vzz_axis": "at right angles to c"}, "In1": {"Vzz_1e21_V_per_m2": 0.1, "asymmetry": 0.0, "isotope": "115In", "quadrupole_coupling_size_MHz": 1.81, "highest_NQR_line_MHz": 0.301}, "In2": {"Vzz_1e21_V_per_m2": 0.76, "asymmetry": 0.0, "isotope": "115In", "quadrupole_coupling_size_MHz": 14.2, "highest_NQR_line_MHz": 2.36}, "Ga": {"Vzz_1e21_V_per_m2": -0.78, "asymmetry": 0.0, "isotope": "69Ga", "quadrupole_coupling_size_MHz": 3.21, "highest_NQR_line_MHz": 1.6}}}, "structure": {"cell": {"a": 3.99, "c": 15.942}, "sites": [["Pt", "1a", 0, 0, 0], ["Pt", "1b", 0, 0, 0.5], ["Pt", "2g", 0, 0, 0.2543], ["Pt", "4i", 0, 0.5, 0.1269], ["Pt", "4i", 0, 0.5, 0.3818], ["In", "1c", 0.5, 0.5, 0], ["In", "2h", 0.5, 0.5, 0.2536], ["Ga", "1d", 0.5, 0.5, 0.5]], "relaxed_in": "r²SCAN", "starting_structure": "a calculated one from the Alexandria database"}, "ground_state": {"method": "r²SCAN", "program": "dft", "energy_above_hull_meV_per_atom": 8, "magnetic_order": "none"}, "notes_on_the_results": {"notes": ["By Löwdin's projections in the DFT code, Pt2's d orbitals hold 8.93 electrons, and dxy + dx²−y² − (dxz + dyz)/2 − dz² is +0.06, with z along the axis of Vzz; Pt3's d orbitals hold 9.03 electrons, and dxy + dx²−y² − (dxz + dyz)/2 − dz² is +0.06, with z along the axis of Vzz; Pt5's d orbitals hold 8.98 electrons, and dxy + dx²−y² − (dxz + dyz)/2 − dz² is +0.06, with z along the axis of Vzz. These counts move charge from anions to cations, so they compare only between sites with like neighbours, and to about 0.03 electron. A positive imbalance makes Vzz more positive, but uneven p orbitals, which aren't counted, often outweigh it.", "The gradient at Pt1, Pt2, Pt3, Pt4 and Pt5 is what is left of large parts that cancel.", "At In1, In2 and Ga, a coarser mesh of k-points may change the gradient by up to a quarter, or by 0.04 × 10²¹ V/m² where it is small.", "We haven't compared a gradient at Pt1, Pt2, Pt3, Pt4 and Pt5 with measurement, so the known error doesn't cover it."]}, "run_times": {"this_property": ["r²SCAN single point with electric field gradients (16 atoms, 726 k-points): 67 s on 4 vCPUs (Intel Xeon).", "r²SCAN single point with electric field gradients on a coarser k-mesh as a check (16 atoms, 324 k-points): 42 s on 4 vCPUs (Intel Xeon).", "r²SCAN single point (16 atoms, 864 k-points): 35 s on 16 vCPUs (Intel Xeon).", "Together these used 17 vCPU-minutes."]}}